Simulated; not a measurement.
{"formula": "Bi2SbTe3", "space_group": "P-3m1", "property": "optical response and colour of a metal", "method": {"name": "r²SCAN+rVV10", "program": "dft", "known_error": "In our tests on 21 metals, its reflectance near 633 nm missed the measured one by 4 percentage points in the median, but by 19 to 28 in copper, TiN and AuAl₂, and in an earlier test by 38 in VN."}, "notes": ["The spectrum is that of independent particles, without local fields or spin–orbit coupling. The free electrons' damping isn't calculated, but taken as 0.1 eV. The transitions between bands are smeared by 0.1 eV, and their lifetimes, which would smooth peaks and dips, are left out.", "A reflectance is a flat surface's at normal incidence, and the colour is that of its mirror reflection in daylight. They and ε are means over polarisations. The film is free-standing and has that mean ε, and the sunlight is AM1.5G. The sphere is far smaller than the wavelength, and a value for a range is a mean over photon energy.", "Local fields would change ε most for light polarised perpendicular to its layers."], "caution": "Some of these results are doubtful; see the notes after them.", "values": {"unscreened_plasma_energy_of_free_electrons_eV": null, "polarisation_of_plasmon_and_onset": "none, as they are those of the mean ε", "lowest_plasmon_eV": null, "interband_onset_eV": null, "reflectance_percent": {"450 nm": 75, "550 nm": 71, "633 nm": 71, "650 nm": 70}, "permittivity_at_633_nm": {"ε1": -0.18, "ε2": 62}, "interband_ε2": {"0.5 eV": 22, "0.75 eV": 25, "1 eV": 28, "1.25 eV": 33, "1.5 eV": 45, "2 eV": 60, "3 eV": 14, "5 eV": 2.3}, "plasmonic_quality_−ε1/ε2_at_633_nm": 0.0, "colour_CIELAB": {"L*": 88, "a*": 0, "b*": -3, "C*": 3}, "sunlight_absorbed_by_an_opaque_piece_percent": 34, "daylight_through_a_10_nm_film_percent": 7, "width_of_hyperbolic_range_eV": 0.0, "absorption_of_a_small_sphere_in_water_um2_per_um3": {"400 to 700 nm": 7.0, "700 to 1350 nm": 1.7}, "mean_interband_ε2_from_800_to_2500_nm": 31}, "structure": {"cell": {"a": 4.38, "c": 24.576}, "sites": [["Bi", "2c", 0, 0, 0.1297], ["Bi", "2d", "1/3", "2/3", 0.4659], ["Sb", "2d", "1/3", "2/3", 0.7086], ["Te", "2c", 0, 0, 0.359], ["Te", "2d", "1/3", "2/3", 0.2132], ["Te", "2d", "1/3", "2/3", 0.9404]], "relaxed_in": "r²SCAN+rVV10", "starting_structure": "a calculated one from the Open Quantum Materials Database"}, "ground_state": {"method": "r²SCAN+rVV10", "program": "dft", "energy_above_hull_meV_per_atom": 56, "magnetic_order": "none"}, "notes_on_the_results": {"notes": ["In this method it is a semimetal, whose few free carriers depend on how the Fermi level is smeared. Their plasma energy comes out about 0.3 eV (0.3 across c and 0.2 along c), which is too rough to count as a value, and the plasmon gets none either.", "Up to 8 eV, the mean ε₂ of the transitions between bands has local peaks of 63 at 1.9 eV and 5.5 at 7.3 eV. It is already over 1 at 0.3 eV, the lowest energy that is looked at, so no onset is given.", "At 633 nm, by axis, ε is −9.2 + 58i across c and 18 + 71i along c. Depending on the polarisation, it reflects 71% across c and 69% along c, a contrast of 2 points.", "Between 0.5 and 5 eV, a small sphere of it in water absorbs with its most prominent peak at 4.95 eV, where its cross-section for each volume is 225 μm² per μm³ and ε is −3.6 + 1.9i for the polarisation that absorbs most. The sphere's plasmon needs ε₁ near −3.5 and a small ε₂.", "From 7.17 eV to 7.38 eV, ε₁ is negative for one polarisation and positive for another, and that is the widest of several such stretches. But to count as hyperbolic it has to be larger in size than ε₂ in both, and no such range is 0.05 eV wide. Within that stretch it comes nearest at 7.22 eV, where ε is −0.58 + 5.8i across c and 0.46 + 5.0i along c.", "The remaining notes are on the crystal's structure and ground state.", "Another structure of this formula, one from OQMD in space group P-3m1 too but with its atoms arranged differently, lies 49 meV per atom below the crystal.", "The ground state's bands, in r²SCAN+rVV10, touch or overlap only slightly, and that functional can close a real gap.", "Spin–orbit coupling takes the ground state's density of states at the Fermi level from 0.02 to 0.07 per eV per atom."]}, "run_times": {"this_property": ["r²SCAN+rVV10 single point with independent-particle optics (12 atoms, 144 k-points, 202 bands, k·p interpolation between the k-points): 1.9 min on 4 vCPUs (AMD EPYC)."]}}